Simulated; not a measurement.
{"formula": "Eu5Zr3S12", "space_group": "P-62m", "property": "orbital make-up of the electronic states", "method": {"name": "r²SCAN, with Löwdin's projections of the states", "program": "our DFT code", "known_error": "In our tests on 61 crystals, our DFT code and VASP agreed within 0.05 eV on a centre and 1 point on a share nine times in ten, but another choice of orbitals often changes a share by 10 to 60% of itself, and typically moves a centre by 0.1 eV, or by 0.3 for an early metal's d and 0.7 for a metal's p."}, "notes": ["Our DFT code projects the states on free atoms' orbitals, made orthogonal by Löwdin's method, and our own script averages over energy, so counts and shares are approximate.", "A shell's centre is the mean energy of the middle 80% of its filled states, over all its element's atoms, and its marks are the means around their 10% and 90% points. Its count includes its share of the bonds, so a formally empty shell has one too.", "Energies are from the Fermi level, and states are counted down to −12 eV, or −17 for Eu 5d, Zr 4d and S 3p. A shell may have gaps between its marks, so its centre is a mean and needn't be a level. Weight in a distant band can pull a mark far out, and the centre too.", "Densities of states are of both spins, and are converged to about 5%, except beside narrow peaks and in dips. Those at the Fermi level are averaged over about 0.1 eV, so beside a steep edge they take in its tail.", "The rest of the states lies in shells that aren't named, such as most elements' outer s, or in no orbital, as between the atoms. Most metals' empty p shells aren't projected on, so their neighbours' counts and shares take in part of that weight.", "The d shell of Eu is wide enough to take in part of the neighbours' states, so its weight in the filled states and at the Fermi level can be too high.", "These states are calculated without spin–orbit coupling, which would split Eu 4f.", "The remaining notes are on the crystal's structure and ground state.", "r²SCAN can make the volume of a compound of divalent Eu 5% too small.", "r²SCAN can choose the wrong magnetic order in a metal."], "caution": "The crystal's structure or ground state is in some doubt; see the notes after the results.", "structure": {"cell": {"a": 11.714, "c": 3.915}, "sites": [["Eu", "2c", "1/3", "2/3", 0], ["Eu", "3f", 0.2866, 0, 0], ["Zr", "3g", 0.6745, 0, 0.5], ["S", "3f", 0.5327, 0, 0], ["S", "3f", 0.8221, 0, 0], ["S", "6k", 0.196, 0.4477, 0.5]], "relaxed_in": "r²SCAN", "starting_structure": "a calculated one from the Materials Project"}, "values": {"filled_shells": {"Eu 5d": {"electrons_per_atom": 1.6, "centre_eV": null, "lower_mark_eV": null, "upper_mark_eV": -1.8}, "Eu 4f": {"electrons_per_atom": 6.7, "centre_eV": -0.47, "lower_mark_eV": -0.9, "upper_mark_eV": -0.1}, "Zr 4d": {"electrons_per_atom": 2.5, "centre_eV": null, "lower_mark_eV": null, "upper_mark_eV": -2.0}, "S 3p": {"electrons_per_atom": 4.7, "centre_eV": -2.73, "lower_mark_eV": -4.2, "upper_mark_eV": -1.3}}, "states_at_the_fermi_level_per_eV_per_atom": 0.94, "mean_states_per_eV_per_atom_in_ranges_from_the_fermi_level": {"−1.5 to 0 eV": 1.36, "−0.3 to 0 eV": 1.75, "0 to 0.3 eV": 0.31, "0 to 1.5 eV": 0.13}, "shares_at_the_fermi_level_percent": {"Eu 4f": 92, "S 3p": 6, "Eu 5d": 1, "the rest": 1}, "states_at_the_fermi_level_per_eV_per_atom_of_its_element": {"Eu 5d": 0.045, "Eu 4f": 3.45, "Zr 4d": 0.024, "S 3p": 0.092}}, "ground_state": {"method": "r²SCAN", "program": "our DFT code", "energy_above_hull_meV_per_atom": 0, "magnetic_order": "ferromagnetic", "kind_of_order_is_decided_in_this_method": false}, "notes_on_the_results": {"notes": ["Part of Eu 5d lies far down, among the s bands, which pull its lower mark down to −12.4 eV, and can pull its centre too, which comes out at −4.71 eV, so neither is given as a value.", "Part of Zr 4d lies far down, among the s bands, which pull its lower mark down to −10.1 eV, and can pull its centre too, which comes out at −3.78 eV, so neither is given as a value.", "Within 1.5 eV of the Fermi level the density of states, per eV and atom and averaged over about 0.1 eV, is highest (2.50) at −0.45 eV. It stays above half of that from −0.58 to −0.03 eV. Unaveraged, it is under 0.002, as in a gap or a very light band, from about +0.22 to +0.92 eV.", "The remaining notes are on the crystal's structure and ground state.", "The magnetic order is undecided, since the lowest states are too close to rank with confidence.", "A non-collinear magnetic order, of which none was calculated, is likely to be lower.", "r²SCAN puts europium's filled 4f states too high, which often closes a gap, and then makes its magnetic order unreliable. In that functional the crystal's electrons nearly fill whole bands, so the real one may well be a semiconductor."]}, "run_times": {"this_property": ["Our DFT code, r²SCAN single point with density of states (20 atoms, 576 k-points, 833-point k-mesh for the density of states, spin-polarised): 13 min on 16 vCPUs (Intel Xeon)."]}}